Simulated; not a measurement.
{"formula": "CoGeTe3", "space_group": "R-3", "property": "relaxed structure and formation energy", "method": {"name": "r²SCAN+rVV10", "program": "dft", "known_error": "On layered crystals in our tests, it missed measured formation enthalpies by 0.08 eV per atom and volumes by 1.9% on average. Its competing phases and elements may have used any of our builds. Put on one zero, their energies agreed within 0.13 meV per atom in nine of ten, but about one magnetic run in fifty ended in another state."}, "notes": ["A learned potential took the relaxation's first steps, and DFT finished it. No distortion of lower symmetry was looked for, except any that an order of spins or orbitals brings, so the crystal may be unstable against one.", "The values with spin–orbit coupling rest on a further run, with no atom moved. All the others leave it out.", "The hull is built from a list of measured and predicted phases of these elements, in the same method. Most of those were relaxed by a learned potential and then loosely by DFT, which in a few left the potential's cell as it was.", "In our tests the cohesive energies of 22 transition metals missed by 0.4 eV per atom on average, and a compound carries its elements' errors in proportion.", "Our list of phases has no other structure of this formula, so none was compared.", "With spin–orbit coupling a gap in r²SCAN+rVV10 is usually too narrow, so it needn't be nearer the real one than the gap without."], "caution": "Some of these results are doubtful; see the notes after them.", "values": {"formation_energy_eV_per_atom": -0.104, "energy_above_hull_meV_per_atom": 39, "cohesive_energy_eV_per_atom": 3.42, "band_gap_eV": 0.29, "gap_is_direct": false, "least_direct_gap_eV": 0.78, "density_g_per_cm3": 6.65, "volume_Å3_per_atom": 25.68, "magnetic_order": "none", "formation_energy_with_spin_orbit_eV_per_atom": -0.099, "band_gap_with_spin_orbit_eV": 0.09, "least_direct_gap_with_spin_orbit_eV": 0.72, "dimensions_of_bonding": 2, "is_polar": false, "nearest_neighbours_Å": {"Ge–Ge": 2.39, "Co–Te": 2.59}, "neighbours": {"Co": "6 Te at 2.59 Å [CoTe₆ octahedron, angles 84 to 103°]", "Ge": "1 Ge at 2.39 Å and 3 Te at 2.61 Å [GeTe₃, with angles of 118°]", "Te": "2 Co at 2.59 Å and 1 Ge at 2.61 Å"}, "shortest_distances_of_other_pairs_Å": {"Co–Co": 3.85}, "lowest_mixture_of_other_formulas": [{"formula": "CoTe2", "space_group": "Pnnm", "share_of_atoms": 0.6, "formation_energy_eV_per_atom": -0.192, "structure_is_from": "the Materials Project"}, {"formula": "GeTe", "space_group": "R-3m", "share_of_atoms": 0.4, "formation_energy_eV_per_atom": -0.069, "structure_is_from": "Alexandria"}], "energy_above_that_mixture_meV_per_atom": 39}, "structure": {"cell": {"a": 6.674, "c": 19.97}, "sites": [["Co", "6c", 0, 0, 0.1656], ["Ge", "6c", 0, 0, 0.44], ["Te", "18f", 0.0031, 0.3887, 0.4221]], "relaxed_in": "r²SCAN+rVV10", "before_relaxation": {"source": "a calculated one from the Alexandria database", "space_group": "R-3", "cell": {"a": 6.724, "c": 21.244}, "sites": [["Co", "6c", 0, 0, 0.1661], ["Ge", "6c", 0, 0, 0.4426], ["Te", "18f", 0.0015, 0.3927, 0.4267]]}}, "notes_on_the_results": {"notes": ["With a gap as narrow as this crystal's, r²SCAN+rVV10 can put the wrong valley lowest, as it does in Ge.", "Through its 6 Te, Co shares edges with 3 Co, and corners with 6 Ge. Through its 3 Te, Ge shares corners with 6 Co.", "The strongest bonds, judged by their lengths, form layers, and the shortest contact between those is Te–Te at 4.11 Å.", "The formation energy is relative to ferromagnetic fcc Co (lower in r²SCAN+rVV10 than its usual form), diamond Ge and trigonal Te.", "No lower state came from starting with parallel or opposed spins.", "The band gap is indirect, from a point near k = (0.12, 0.02, 0.01) to a point near k = (0.18, 0.23, 1.23). The least direct gap lies at a point near k = (0.13, 0.17, 0.33). Here k is in the reciprocal axes of the conventional cell.", "In r²SCAN+rVV10, a gap as narrow as this crystal's is often half the real one, or less."]}, "run_times": {"relaxation_and_ground_state": ["The learned potential PET-OMat, first guess at the structure, which DFT may not use (10 atoms): 8 s on 4 vCPUs (AMD EPYC).", "r²SCAN+rVV10 single point, 5 runs (10 atoms): from 8 s (4×4×4 k-mesh, light settings) to 21 s (200 k-points) on 4 vCPUs (AMD EPYC), summing to 67 s.", "r²SCAN+rVV10 single point, 6 runs (spin-polarised, light settings): from 13 s (10 atoms, 100 k-points) to 25 s (20 atoms, 64 k-points) on 16 vCPUs (AMD EPYC), summing to 96 s.", "r²SCAN+rVV10 relaxation, 2 runs (10 atoms): 12 s (196 k-points, 2 steps) and 16 s (81 k-points, 7 steps) on 16 vCPUs.", "r²SCAN+rVV10 single point with band energies (10 atoms, 98 k-points, bands at 91 k-points): 10 s on 16 vCPUs (AMD EPYC).", "r²SCAN+rVV10 single point with band energies, 4 runs (10 atoms, 98 k-points): from 12 s (bands at 15 k-points) to 17 s (bands at 33 k-points) on 4 vCPUs (AMD EPYC), summing to 57 s.", "r²SCAN+rVV10+SOC single point with band energies, 2 runs (10 atoms, 4×4×4 k-mesh): 10 s (with a search for the band edges over many further k-points) and 23 s (bands at 11 k-points) on 16 vCPUs.", "Together these used 53 vCPU-minutes."]}}